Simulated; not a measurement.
{"formula": "Gd3Y13O24", "space_group": "C2", "property": "band gap", "method": {"name": "HSE06, without phonons or spin–orbit coupling", "program": "dft"}, "notes": ["The least direct gap is taken within one spin.", "HSE06's band edges were sought on its k-mesh, at points where the ground state's bands lie at or near their edges, and where its own levels pointed to a narrower gap. So a place that symmetry doesn't fix is usually taken from those bands, and is only rough.", "HSE06 with spin–orbit coupling isn't set up here for magnets.", "Coordinates of k are in the reciprocal axes of the conventional cell.", "The remaining notes are on the crystal's structure and ground state.", "r²SCAN can choose the wrong magnetic order, or give one to a crystal that really has none."], "caution": "The crystal's structure or ground state is in some doubt; see the notes after the results.", "values": {"band_gap_eV": 5.5, "gap_type": "indirect", "valence_top_at": "near k = (0.49, 0, −0.47)", "conduction_bottom_at": "Γ", "least_direct_gap_eV": 5.54, "least_direct_gap_at": "Γ", "band_gap_with_spin_orbit_eV": null}, "structure": {"cell": {"a": 15.044, "b": 10.648, "c": 10.641, "beta": 134.94}, "sites": [["Gd", "2a", 0, 0, 0], ["Gd", "4c", 0.2178, 0.5314, 0.968], ["Y", "2a", 0, 0.4981, 0], ["Y", "2b", 0, 0.064, 0.5], ["Y", "2b", 0, 0.5648, 0.5], ["Y", "4c", 0.0017, 0.2825, 0.253], ["Y", "4c", 0.0014, 0.7808, 0.251], ["Y", "4c", 0.2179, 0.0319, 0.4684], ["Y", "4c", 0.2495, 0.7822, 0.7164], ["Y", "4c", 0.2497, 0.281, 0.7818], ["O", "4c", 0.0979, 0.411, 0.7054], ["O", "4c", 0.0978, 0.6519, 0.99], ["O", "4c", 0.0983, 0.9116, 0.4887], ["O", "4c", 0.1, 0.1533, 0.2111], ["O", "4c", 0.1281, 0.1422, 0.7789], ["O", "4c", 0.1291, 0.9189, 0.9773], ["O", "4c", 0.1302, 0.423, 0.2818], ["O", "4c", 0.13, 0.6408, 0.4784], ["O", "4c", 0.1387, 0.3776, 0.0193], ["O", "4c", 0.1389, 0.6848, 0.7581], ["O", "4c", 0.1411, 0.1825, 0.5215], ["O", "4c", 0.1432, 0.8797, 0.2647]], "relaxed_in": "r²SCAN", "starting_structure": "a calculated one from the Materials Project"}, "ground_state": {"method": "r²SCAN", "program": "dft", "energy_above_hull_meV_per_atom": 1, "band_gap_eV": 4.4, "magnetic_order": "ferrimagnetic", "kind_of_order_is_decided_in_this_method": false}, "notes_on_the_results": {"notes": ["At their nearest, the two edges' k-points lie 0.28 Å⁻¹ apart.", "Both edges belong to the majority spin.", "The remaining notes are on the crystal's structure and ground state.", "The magnetic order is undecided, since the lowest states are too close to rank with confidence."], "on_the_method": {"known_error": "In our tests on crystals other than halides to which it gave 4 to 6 eV, HSE06 missed 14 measured band gaps by 0.4 eV on average, nearly always too narrow, and 28 edges of absorption by as much, either way."}}, "run_times": {"this_property": ["HSE06 single point with band energies (40 atoms, 2×2×2 k-mesh, bands at 2 k-points, spin-polarised): 2.3 min on 16 vCPUs (AMD EPYC)."]}}